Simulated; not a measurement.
{"film": "amorphous In–Zn oxide (In:Zn = 5:1)", "defect": "one added H", "method": "Plane-wave PAW DFT in VASP 6.6.1, with the potentials In_d, Ga_d_GW, Zn, O and H, at 450 eV, in a periodic amorphous cell of about 72 metal atoms, made self-consistent at the one k-point (¼, ¼, ¼). Each run begins with a rough one in PBEsol, which in a charged cell gives a BRMIX warning, as it starts from neutral atoms. Every run is a single point at a structure that r²SCAN relaxed in our DFT code, in a cell that a learned potential had quenched. A defect's structure is a minimum from a search about one site. It needn't be the lowest there, nor its charge the stable one. The cell has one defect for about 100 O, and a uniform background cancels any charge. Its O are matched to the perfect film's by the least movement, which also names any vacant site, and a distance from the defect is from the nearest of that site and its H. r²SCAN and LAK are meta-GGAs, and HSE06 is a screened hybrid. A shift is a core electron's binding energy, as XPS sees it, less its element's mean in the perfect cell. An initial-state shift has no hole, and is that of the depth of r²SCAN's 1s level, for the metals too. A shift with the hole comes from the cost in total energy of taking an electron from one atom's O 1s, In 3d, Ga 2p or Zn 2p shell and out of the cell, while the valence electrons relax, without spin, and the atoms and the other core electrons are held. That cost less the 1s level's depth is set against its mean over eight O, or two atoms of that metal, drawn at random from the perfect cell, and the difference is added to the initial-state shift. A defect's cell is aligned with the perfect one on the levels of the half of the atoms that lie furthest from the defect. The atoms described are any hydroxyl's O, the nearest metal to any H on metal and, where electrons are trapped, the nearby metal or pair of metals whose spheres gain most s electrons in r²SCAN. Beside an H, those must also match the metals that hold the electrons in our DFT code. If that leaves no O or no metal, the most changed one is added, which is that within 4 Å whose 1s level the defect moves most, up or down. In, Ga and Zn count as bonded to O within 2.65, 2.35 and 2.5 Å, and to H within 2.45, 2.2 and 2.25, and H to O within 1.3.", "film's_making": "The film is modelled by 7 cubic, periodic and stoichiometric cells of 174 atoms, with no surface and no hydrogen of their own. A learned potential cooled each from a melt, at 30 K/ps from 1,900 to 700 K, at no pressure. Most compositions were cooled more slowly, but those like this one then tend to crystallise. 1 more of this film's cells was dropped for beginning to crystallise. r²SCAN relaxed the cells to zero pressure, though a cube keeps a shear stress of about 1 GPa, and aged them: it put a vacancy (neutral, and +2) or a proton at each O, or a hydride beside each metal atom, relaxed, undid that and relaxed again, and kept any form that was over 0.04 eV lower with no O–O or metal–metal bond. A wider search can still find lower ones. A sputtered or ALD film isn't made so, and its structure may differ.", "known_errors": "An initial-state shift can have the wrong sign beside a defect: in our first 450 or so defects, r²SCAN's hole added 0.4 to 1.0 eV at a hydroxyl, and took 0.3 to 1.0 eV from a metal with trapped electrons, 0.2 ± 0.1 from a hydride's metal and 0.1 ± 0.2 from an O beside a vacancy. Beside a charged defect that was alone, with no free carriers, the shifts would be roughly 0.2 eV higher for each positive charge and lower for each negative one, which can be 100% of them, and that isn't added. The few drawn atoms leave the zero of the shifts with a hole unsure by about 0.04 eV, or 8% of a shift of 0.5 eV. In five defects' cells, a cutoff of 600 eV or four k-points moved r²SCAN's shifts by at most 0.01 eV, or 2% of their mean size. Between gases, such shifts were within about 5% of those of PySCF with all electrons, though each metal had only two or three gases. No larger cell was tried, and no second code has repeated a film.", "lab_check": "Against hydroxyls' measured O 1s shifts in eight crystalline hydroxides and oxyhydroxides, r²SCAN's were 14% (0.16 eV) off on average, mostly too small, which passes our bar of 25%. LAK's and HSE06's were 12% off. In amorphous InGaZnO₄, ZnGa₂O₄ and ZnAl₂O₄, seven separations of O 1s from a metal's line, less the same in that metal's own oxide, were 92% (0.23 eV) off in r²SCAN, which misses that bar, though the sources themselves scatter by 0.1 to 0.3 eV. The shifts of metal–metal bonds in GaSe and InSe had the right sign and were 33% too small, but are too few for a test. No shift at a vacancy or a hydride was checked.", "series": "XPS shifts: added H atoms in amorphous In–Zn oxide (In:Zn = 5:1)", "cell": {"name": "cell 5, site 156", "atoms_with_no_defect": "In60 Zn12 O102", "side_Å": 13.24, "film's_density_g/cm³": 6.63}, "charge": "+1", "hydrogen_is": "a hydroxyl", "atoms_within_4_Å_of_the_defect_or_described_below,_by_their_numbers_in_this_cell,_xyz_in_Å": "H 174: 0.00 0.00 0.00; O 123: -0.15 0.71 0.66; O 124: -0.21 -1.55 -1.17; In 43: -1.58 -0.10 2.06; O 171: 1.95 1.01 -1.56; In 25: 2.26 -1.02 -1.24; In 26: 1.40 2.26 1.10; In 40: -1.60 2.37 -0.37; O 156: 2.16 -2.04 0.51; In 9: -1.53 -0.70 -2.58; O 136: -0.01 -1.22 2.89; O 86: -2.37 1.04 -1.79; O 119: 0.32 3.11 -0.45; O 87: -2.89 1.13 0.89; In 46: -1.74 -2.77 -0.14; In 55: 1.98 -1.11 2.41; O 110: -2.54 -1.81 1.49; O 78: 2.83 0.85 1.81; O 118: -3.20 -1.65 -1.32; In 49: 1.09 1.71 -3.28", "atoms": [{"line": "O 1s of atom 123", "is": "a hydroxyl's O", "neighbours_(and_how_many_O_each_metal_has)": "In at 2.15 Å (5 O), In at 2.23 Å (5 O), In at 2.44 Å (6 O); H at 0.983 Å", "from_the_defect_Å": 0.98, "in_the_perfect_film": "In at 2.04 Å (5 O), In at 2.08 Å (5 O), In at 2.20 Å (6 O)", "moved_from_there_Å": 0.25, "initial-state_shift_in_r²SCAN_eV": 1.01, "of_which_the_change_from_the_perfect_film_eV": 1.53, "shift_with_the_hole_eV": {"r²SCAN": 1.76, "LAK": 1.92, "HSE06": 1.79}}, {"line": "In 3d of atom 43", "is": "the most changed metal within 4 Å", "neighbours": "O at 2.04, 2.10, 2.12, 2.13 and 2.15 Å; nearest metal In at 3.19 Å", "from_the_defect_Å": 2.6, "in_the_perfect_film": "O at 2.04, 2.06, 2.12, 2.15 and 2.18 Å; nearest metal In at 3.21 Å", "moved_from_there_Å": 0.11, "initial-state_shift_in_r²SCAN_eV": -0.05, "of_which_the_change_from_the_perfect_film_eV": 0.45, "shift_with_the_hole_eV": {"r²SCAN": 0.01, "LAK": -0.01, "HSE06": 0.03}}], "other_atoms_within_4_Å": {"columns": "the atom (and its neighbours), its distance from the defect in Å, its initial-state shift in r²SCAN, and the change in that from the perfect film, in eV", "rows": ["O 124 (In4) 1.95 0.07 0.05", "O 171 (In3) 2.70 0.33 0.15", "In 25 (5 O) 2.77 0.33 0.14", "In 26 (5 O) 2.87 0.55 0.41", "In 40 (6 O) 2.89 0.08 0.36", "O 156 (In3) 3.01 -0.11 0.07", "In 9 (6 O) 3.08 0.00 -0.02", "O 136 (In3) 3.14 -0.41 0.13", "O 86 (In4) 3.15 0.19 0.11", "O 119 (In3) 3.16 -0.07 0.42", "O 87 (In4) 3.23 0.22 0.34", "In 46 (5 O) 3.28 0.16 0.03", "In 55 (5 O) 3.31 0.04 0.06", "O 110 (In3) 3.46 -0.12 0.11", "O 78 (In4) 3.46 0.45 0.08", "O 118 (In3Zn) 3.83 0.13 0.03", "In 49 (4 O) 3.85 0.49 0.04"]}, "initial-state_shifts_in_r²SCAN_of_the_cell's_101_O_other_than_a_hydroxyl's": {"mean_change_from_the_perfect_film_of_the_10_within_4_Å_eV": 0.15, "greatest_eV": {"here": 0.87, "at_the_same_sites_in_the_perfect_film": 0.92}, "number_over_+0.8_eV": {"here": 1, "at_the_same_sites_in_the_perfect_film": 1}}, "rough_addition_to_the_shifts_beside_the_defect_if_it_were_alone,_with_no_background_or_free_carriers,_as_a_point_charge_in_the_film's_calculated_static_permittivity_eV": 0.16, "mean_seconds_for_one_hole_on_16_vCPUs,_with_the_last_two_starting_from_r²SCAN's_orbitals": {"the start in PBEsol": 198, "r²SCAN": 268, "LAK": 425, "HSE06": 2331}, "run_times": ["r²SCAN ground state, with core levels and field gradients, in VASP, 2 runs (174 to 175 atoms): 403 to 475 s each on 16 vCPUs (AMD EPYC).", "single points with a core hole in r²SCAN, then LAK, then HSE06, in VASP, 2 runs (175 atoms): 2,811 to 3,639 s each on 16 vCPUs (AMD EPYC).", "LAK ground state, with core levels and field gradients, in VASP (175 atoms): 732 s on 16 vCPUs (AMD EPYC).", "HSE06 ground state, with core levels and field gradients, in VASP (175 atoms): 3,036 s on 16 vCPUs (Intel Xeon)."]}